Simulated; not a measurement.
{"formula": "V2RhPd", "space_group": "P4/mmm", "property": "magnetic ground state among collinear orders", "method": {"name": "r²SCAN", "program": "dft", "known_error": "On metals of V to Ni other than oxides and halides in our tests, it told rightly whether a magnet has a net moment or is an antiferromagnet in 82 of 96, made strong magnets' net moments 14% too large on average, and gave moments to 13 of 22 that have no magnetic order. Its competing phases and elements may have used any of our builds. Put on one zero, their energies agreed within 0.13 meV per atom in nine of ten, but about one magnetic run in fifty ended in another state."}, "notes": ["The moments are spins alone, and a site's is that within a sphere whose radius is about 0.4 of its atom's shortest bond.", "Plain r²SCAN's moments in the antiferromagnetic metals that we tested were about right where the measured ones are large, but 1 to 2 μB too high where those are about 2 μB or less. Plain r²SCAN also gives moments, small or large, to many metals that have no magnetic order."], "caution": "Some of these results are doubtful; see the notes after them.", "values": {"magnetic_order": "antiferromagnetic", "kind_of_order_is_decided_in_this_method": true, "net_moment_μB_per_formula_unit": 0.0, "site_moments_μB": {"V": [0.9, -0.9]}, "list_of_orders": [{"order": "the ground state's order (spins opposed in all of the V–V pairs at 2.69 Å and none at 3.77 Å)", "energy_meV_per_magnetic_atom": -18.3}, {"order": "spins opposed in all of the V–V pairs at 2.69 Å and half at 3.77 Å", "energy_meV_per_magnetic_atom": -16.0}, {"order": "spins opposed in all of the V–V pairs at 2.69 Å and all at 3.77 Å (0.6 μB on V)", "energy_meV_per_magnetic_atom": -11.5}, {"order": "parallel spins (0.1 μB on V)", "energy_meV_per_magnetic_atom": -1.1}, {"order": "no moments", "energy_meV_per_magnetic_atom": 0}]}, "structure": {"cell": {"a": 3.827, "c": 3.761}, "sites": [["V", "2e", 0, 0.5, 0.5], ["Rh", "1a", 0, 0, 0], ["Pd", "1c", 0.5, 0.5, 0]], "relaxed_in": "r²SCAN", "starting_structure": "a calculated one from the Alexandria database"}, "ground_state": {"method": "r²SCAN", "program": "dft", "energy_above_hull_meV_per_atom": 70}, "notes_on_the_results": {"notes": ["By their coarse meshes of k-points, the list's energies can be several meV off.", "Spins are opposed in all of the V–V pairs at 2.71 Å and in none at 3.76 Å. The spins form alternating (100) layers, 1.9 Å apart.", "This is the lowest state found from nine collinear starts. The list's distances and energies, per V, are from rougher runs with fewer k-points, on the structure relaxed from parallel spins. With the two compared states relaxed and with the full k-points, this state lies 21 meV per V below the state without moments. The list leaves out further states, from +0.1 up."]}}